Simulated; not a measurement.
{"formula": "Cu2HgSnSe4", "space_group": "Pmn2_1", "property": "surface energy and work function", "of": {"face": "(0 1 0)", "termination": "2 Se, with 2 Cu at 0.12 Å beneath it as cut"}, "method": {"name": "r²SCAN+rVV10 on a slab", "program": "dft", "known_error": "In our r²SCAN tests, work functions were 0.2 eV too low on average and up to 0.7 (37 faces of 16 crystals), and five elements' mean surface energies within 21% of measurement; compounds' are untested."}, "notes": ["The surface stress is rough: in our test on one face of a metal, it went from 0.8 to 1.9 N/m with the mesh and the thickness.", "The cut breaks 7.2 Cu–Se (2.41 Å) bonds per nm², for the two new faces together.", "The slab is bare and stoichiometric. A learned potential (PET-OMat) chose its cut and starting positions, from which r²SCAN+rVV10 relaxed it. A reconstruction may have been missed, and no other thickness was tried.", "The values leave out spin–orbit coupling.", "The remaining notes are on the crystal's structure and ground state.", "r²SCAN+rVV10 puts Cu's and Ag's filled d levels too high, so such a compound's gap is typically 0.6 to 1.1 eV too narrow, and can close."], "caution": "Some of these results are doubtful; see the notes after them.", "structure": {"cell": {"a": 8.212, "b": 7.027, "c": 6.734}, "sites": [["Cu", "4b", 0.2496, 0.1656, 0], ["Hg", "2a", 0, 0.3434, 0.4963], ["Sn", "2a", 0, 0.6696, 0.0016], ["Se", "2a", 0, 0.3152, 0.1011], ["Se", "2a", 0, 0.7033, 0.6192], ["Se", "4b", 0.2453, 0.8516, 0.1437]], "relaxed_in": "r²SCAN+rVV10", "starting_structure": "a calculated one from the Open Quantum Materials Database", "slab": {"atoms": 32, "thickness_A": 14.1, "surface_cell": {"a": 6.73, "b": 8.21, "gamma": 90.0}}}, "values": {"surface_energy_J_per_m2": 0.32, "work_function_eV": null, "tensile_surface_stress_averaged_over_directions_N_per_m": 0.1, "outer_atoms_move_out_from_slab_middle_A": {"Se": 0.06}}, "ground_state": {"method": "r²SCAN+rVV10", "program": "dft", "energy_above_hull_meV_per_atom": 12, "magnetic_order": "none"}, "notes_on_the_results": {"notes": ["The crystal has next to no gap, but the slab has one of 0.26 eV, and its Fermi level is taken at the middle of that. So its levels are unreliable, and aren't given as values.", "The atoms of so soft a crystal can stay where the learned potential left them, with forces under the limit, so the outer atoms' moves are unsure.", "The remaining notes are on the crystal's structure and ground state.", "Another structure of this formula, a measured one (COD 1531986) in space group I-42m, lies 6 meV per atom below the crystal."]}, "run_times": {"this_property": ["The learned potential PET-OMat, first guess at the structure, which DFT may not use (16 atoms): 10 s on 4 vCPUs (AMD EPYC).", "The learned potential PET-OMat, screening and relaxations of candidate slabs, 3 runs (at most 112 atoms): from 42 s (1 face) to 6.1 min (14 faces) on 16 vCPUs (AMD EPYC), summing to 7.8 min.", "r²SCAN+rVV10 relaxation in a fixed cell, 4 runs (32 atoms, cell with vacuum): from 65 s (30 k-points, 5 steps) to 5.7 min (36 k-points, 7 steps) on 16 vCPUs, summing to 12 min.", "r²SCAN+rVV10 single point, 7 runs: from 39 s (16 atoms, 630 k-points) to 2.6 min (32 atoms, 45 k-points, cell with vacuum) on 16 vCPUs, summing to 8.8 min.", "r²SCAN+rVV10 single point with band energies, 3 runs (32 atoms, cell with vacuum): from 70 s (63 k-points, bands at 16 k-points) to 1.7 min (45 k-points, bands at 14 k-points) on 16 vCPUs, summing to 4.4 min.", "Together these used 8.8 vCPU-hours.", "These runs were for 4 cuts of its faces together."]}}